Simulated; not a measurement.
{"material": "amorphous Ta₀.₇La₀.₃O₂.₂ on GaN", "family": "amorphous insulators on GaN and silicon carbide", "design": {"channel": "GaN", "host": "Ta", "guest": "La", "share": 0.3, "nitrogen": 0}, "what": "one cell of amorphous Ta₀.₇La₀.₃O₂.₂", "formula": "La9Ta21O66", "method": "Quenched from the melt with the learned potential PET-MAD, which also gave the vibrations, and relaxed with its cell in r²SCAN (our DFT code). The gap with vibrations is from one snapshot, so its difference from the gap at rest is noisy. A gap is at Γ. It passes over one filled level for every 20 anions, and up to as many empty ones that are spread over fewer than ten atoms. The optical permittivity is from r²SCAN in VASP.", "check_against_measurements": {"summary": "Barriers for holes were compared with 18 photoemission values from three groups, mostly of simple oxides on GaN. A change of insulator within one group's values was 0.63 eV off, against 1.03 eV for predicting no change, but among the metal oxides alone it was hardly better than predicting no change. Barriers for electrons failed the same check (1.6 eV off, no better than no change), and oxynitrides, the interface's own dipole and the other properties are unchecked.", "properties": {"barrier for holes": {"bar": "missed, with an error in a change of 0.63 eV, where 0.5 was allowed and predicting no change gives 1.03", "least_change_taken_as_resolved": "0.65 eV"}}, "failed": {"barrier for electrons": "an error in a change of 1.63 eV, against a bar of 0.50 and 1.60 for predicting no change"}}, "known_limit": "Against 12 measured cases on GaN and SiC, ten of this method's conduction edges were within about 0.8 eV, as often high as low. MgO's was about 3 eV too low, and that of an oxide of Al and Ti 1.5 eV too high. So a change in the barrier for electrons between insulators was no better than predicting none.", "caveats": ["By our own rule, a cell is partly crystallised if its cations' strongest Bragg peak is over half a perfect crystal's. Glassy ones have 0.15 to 0.4 of it, and some lie between.", "The hybrid's gaps of these glasses can miss those of real films by about 2 eV either way. Silica's is 9.9 eV against a measured 8.9 (Afanas'ev and Stesmans, 2000), and MgO's barriers on GaN are 2.3 eV for holes and 0.1 for electrons, against a measured 1.2 and 2.8 (Supardan and colleagues, 2019)."], "quench_ps": 14.1, "partly_crystallised": false, "density_g_cm3": 7.334, "optical_permittivity_zz": 4.165, "gap_ev": {"r2scan": 4.329, "hse06": 5.413, "dielectric_dependent_pbe0": 6.09, "dielectric_dependent_pbe0_with_vibrations": 5.739}, "cations": {"La": {"anions_around": 7.222, "median_bond_angstrom": 2.491}, "Ta": {"anions_around": 5.81, "median_bond_angstrom": 1.978}}, "largest_force_left_ev_angstrom": 0.022, "structure_from_learned_potential": {"lattice_angstrom": [[11.316, 0.0, 0.0], [0.0, 11.316, 0.0], [0.0, 0.0, 11.316]], "sites_fractional": [["Ta", 0.6327, 0.8758, 0.7723], ["La", 0.4076, 0.8455, 0.5098], ["O", 0.1863, 0.0351, 0.7407], ["La", 0.115, 0.6874, 0.6069], ["O", 0.1941, 0.8688, 0.8857], ["O", 0.3181, 0.0439, 0.4346], ["O", 0.1323, 0.7648, 0.1379], ["Ta", 0.6798, 0.2482, 0.0243], ["O", 0.5405, 0.5463, 0.2532], ["O", 0.476, 0.8345, 0.7418], ["O", 0.5591, 0.1572, 0.3694], ["O", 0.4995, 0.5218, 0.8138], ["Ta", 0.3232, 0.9242, 0.7919], ["O", 0.8014, 0.2547, 0.1459], ["O", 0.0295, 0.55, 0.7445], ["O", 0.7083, 0.1971, 0.692], ["O", 0.6249, 0.397, 0.0866], ["O", 0.7646, 0.8815, 0.4364], ["O", 0.6354, 0.4472, 0.4717], ["O", 0.9472, 0.2178, 0.3367], ["La", 0.8732, 0.6664, 0.8438], ["O", 0.171, 0.1754, 0.0799], ["Ta", 0.6546, 0.0192, 0.4345], ["O", 0.253, 0.5605, 0.8457], ["Ta", 0.8973, 0.5862, 0.3358], ["O", 0.3958, 0.9511, 0.9429], ["Ta", 0.5573, 0.165, 0.7495], ["O", 0.8812, 0.4489, 0.4184], ["O", 0.0052, 0.312, 0.8546], ["O", 0.5003, 0.6073, 0.0448], ["La", 0.7493, 0.3236, 0.3317], ["Ta", 0.1139, 0.4454, 0.8422], ["Ta", 0.7604, 0.8315, 0.2627], ["Ta", 0.6658, 0.5616, 0.1025], ["O", 0.7252, 0.6608, 0.3835], ["O", 0.787, 0.521, 0.217], ["O", 0.9394, 0.074, 0.7561], ["Ta", 0.5516, 0.582, 0.4224], ["O", 0.1927, 0.8341, 0.4478], ["O", 0.5744, 0.2632, 0.8796], ["O", 0.159, 0.498, 0.4967], ["Ta", 0.8707, 0.2446, 0.7787], ["Ta", 0.2651, 0.4478, 0.3902], ["Ta", 0.1456, 0.9878, 0.4143], ["O", 0.5715, 0.9861, 0.569], ["O", 0.4069, 0.0682, 0.729], ["O", 0.2808, 0.5833, 0.2846], ["Ta", 0.2444, 0.3152, 0.1077], ["O", 0.3844, 0.0415, 0.2051], ["O", 0.6655, 0.7404, 0.1548], ["O", 0.5954, 0.9289, 0.3052], ["O", 0.0334, 0.5567, 0.2441], ["O", 0.6204, 0.0224, 0.8414], ["Ta", 0.9528, 0.1548, 0.486], ["Ta", 0.0478, 0.9637, 0.8146], ["O", 0.8062, 0.181, 0.9294], ["O", 0.7768, 0.1302, 0.4579], ["O", 0.925, 0.6833, 0.489], ["O", 0.4531, 0.7197, 0.3548], ["O", 0.1851, 0.3738, 0.2521], ["O", 0.1409, 0.4256, 0.021], ["La", 0.2266, 0.9396, 0.084], ["O", 0.0202, 0.6112, 0.9779], ["Ta", 0.4001, 0.1564, 0.3183], ["Ta", 0.3891, 0.5218, 0.9311], ["O", 0.2733, 0.8151, 0.665], ["O", 0.7727, 0.6092, 0.6629], ["O", 0.9, 0.7509, 0.2568], ["O", 0.4058, 0.5139, 0.4705], ["O", 0.5973, 0.1318, 0.093], ["O", 0.3853, 0.2755, 0.2014], ["O", 0.9274, 0.2599, 0.6117], ["O", 0.363, 0.3691, 0.9857], ["O", 0.7951, 0.3904, 0.7926], ["O", 0.8006, 0.9652, 0.18], ["Ta", 0.4072, 0.6565, 0.1959], ["La", 0.6343, 0.438, 0.6886], ["La", 0.2783, 0.2106, 0.628], ["O", 0.6835, 0.797, 0.9002], ["O", 0.7587, 0.8457, 0.665], ["O", 0.0002, 0.8176, 0.7488], ["O", 0.4812, 0.277, 0.6543], ["O", 0.9846, 0.9856, 0.4717], ["O", 0.323, 0.2867, 0.4258], ["O", 0.3938, 0.8095, 0.1461], ["Ta", 0.1186, 0.6095, 0.1077], ["La", 0.9517, 0.1158, 0.1285], ["O", 0.2903, 0.5994, 0.0699], ["La", 0.5521, 0.9351, 0.0779], ["O", 0.114, 0.0088, 0.2577], ["Ta", 0.7664, 0.7232, 0.5456], ["O", 0.1245, 0.1488, 0.4959], ["O", 0.2081, 0.3548, 0.7482], ["O", 0.5848, 0.6969, 0.5487], ["O", 0.0211, 0.9894, 0.9765], ["O", 0.7473, 0.5698, 0.968]]}, "structure_after_r2scan": {"lattice_angstrom": [[11.705, -0.455, -0.518], [-0.455, 10.821, -0.703], [-0.518, -0.703, 11.004]], "sites_fractional": [["Ta", 0.5977, 0.8449, 0.7508], ["La", 0.3576, 0.8439, 0.4771], ["O", 0.1851, 0.052, 0.7682], ["La", 0.1086, 0.6641, 0.6489], ["O", 0.1694, 0.8433, 0.844], ["O", 0.2969, 0.0531, 0.4306], ["O", 0.1688, 0.7232, 0.1411], ["Ta", 0.6922, 0.2369, 0.9962], ["O", 0.5559, 0.5465, 0.2615], ["O", 0.4333, 0.829, 0.7032], ["O", 0.5544, 0.1683, 0.3918], ["O", 0.4574, 0.5053, 0.7973], ["Ta", 0.3059, 0.926, 0.7777], ["O", 0.8134, 0.2716, 0.1275], ["O", 0.0151, 0.5454, 0.7777], ["O", 0.7078, 0.1513, 0.6345], ["O", 0.6306, 0.3883, 0.0681], ["O", 0.7694, 0.9139, 0.4633], ["O", 0.6283, 0.4466, 0.4821], ["O", 0.996, 0.247, 0.3198], ["La", 0.8965, 0.6638, 0.8983], ["O", 0.2029, 0.1604, 0.0729], ["Ta", 0.6662, 0.0397, 0.454], ["O", 0.2389, 0.5913, 0.9009], ["Ta", 0.8971, 0.5941, 0.3509], ["O", 0.3803, 0.9325, 0.9373], ["Ta", 0.5501, 0.1343, 0.7001], ["O", 0.8602, 0.4433, 0.4048], ["O", 0.0033, 0.2956, 0.8435], ["O", 0.4944, 0.5966, 0.0447], ["La", 0.7002, 0.3328, 0.2983], ["Ta", 0.0972, 0.4446, 0.8761], ["Ta", 0.7972, 0.8796, 0.2734], ["Ta", 0.6595, 0.571, 0.0952], ["O", 0.7423, 0.6642, 0.4344], ["O", 0.7806, 0.539, 0.2128], ["O", 0.9423, 0.0645, 0.7224], ["Ta", 0.5793, 0.5994, 0.4462], ["O", 0.1577, 0.8388, 0.3994], ["O", 0.602, 0.2604, 0.8359], ["O", 0.1837, 0.5006, 0.5272], ["Ta", 0.858, 0.2292, 0.7477], ["Ta", 0.2824, 0.4625, 0.4148], ["Ta", 0.1228, 0.994, 0.3822], ["O", 0.5433, 0.9901, 0.5508], ["O", 0.3883, 0.068, 0.7133], ["O", 0.2928, 0.6221, 0.32], ["Ta", 0.28, 0.3124, 0.1096], ["O", 0.3839, 0.0399, 0.2108], ["O", 0.6862, 0.7533, 0.1632], ["O", 0.6378, 0.9612, 0.2884], ["O", 0.0372, 0.5622, 0.2815], ["O", 0.5917, 0.0131, 0.8162], ["Ta", 0.9503, 0.1794, 0.4499], ["Ta", 0.039, 0.9652, 0.7974], ["O", 0.8091, 0.1651, 0.899], ["O", 0.7827, 0.1606, 0.4058], ["O", 0.9459, 0.6933, 0.513], ["O", 0.4966, 0.7377, 0.376], ["O", 0.2027, 0.3999, 0.2532], ["O", 0.1406, 0.3903, 0.039], ["La", 0.2282, 0.9107, 0.0724], ["O", 0.0228, 0.5539, 0.0131], ["Ta", 0.3985, 0.1629, 0.3409], ["Ta", 0.3658, 0.4981, 0.9211], ["O", 0.2322, 0.8285, 0.6265], ["O", 0.7944, 0.6188, 0.6983], ["O", 0.8978, 0.7579, 0.2766], ["O", 0.4268, 0.5403, 0.4895], ["O", 0.609, 0.1292, 0.0741], ["O", 0.4014, 0.2936, 0.2359], ["O", 0.93, 0.2716, 0.6022], ["O", 0.37, 0.3352, 0.9764], ["O", 0.7968, 0.3793, 0.7815], ["O", 0.8354, 0.9765, 0.1565], ["Ta", 0.4235, 0.6498, 0.215], ["La", 0.6247, 0.4489, 0.7098], ["La", 0.271, 0.2245, 0.6461], ["O", 0.6184, 0.7858, 0.895], ["O", 0.7522, 0.8791, 0.7023], ["O", 0.9574, 0.8051, 0.7272], ["O", 0.4807, 0.2606, 0.6276], ["O", 0.9521, 0.9993, 0.3843], ["O", 0.3106, 0.2963, 0.4427], ["O", 0.4046, 0.7966, 0.1548], ["Ta", 0.1412, 0.5601, 0.1587], ["La", 0.9711, 0.1473, 0.1086], ["O", 0.3118, 0.5247, 0.1135], ["La", 0.5556, 0.9187, 0.071], ["O", 0.115, 0.013, 0.2198], ["Ta", 0.8073, 0.7443, 0.6029], ["O", 0.1061, 0.1362, 0.5141], ["O", 0.2261, 0.3789, 0.7983], ["O", 0.6107, 0.7008, 0.6073], ["O", 0.0132, 0.9781, 0.9592], ["O", 0.7263, 0.5757, 0.9514]]}, "run_times": ["r²SCAN and HSE06 on the channel's crystal in our DFT code (4 atoms): 11 s on 16 vCPUs (Intel Xeon).", "melt, quench and vibrations of the glass with PET-MAD, 6 runs (96 atoms): 793 to 2,011 s each on 4 vCPUs (AMD EPYC, Intel Xeon).", "r²SCAN relaxation of the glass in our DFT code, 6 runs (96 atoms): 142 to 574 s each on 16 vCPUs (AMD EPYC, Intel Xeon).", "levels of the glass in our DFT code, once with HSE06 and twice with dielectric-dependent PBE0, 6 runs (96 atoms): 222 to 411 s each on 16 vCPUs (AMD EPYC, Intel Xeon).", "melt and quench of the insulator on the channel with PET-MAD, 10 runs (273 atoms): 825 to 3,302 s each on 16 vCPUs (AMD EPYC, Intel Xeon).", "r²SCAN relaxation of the stack in our DFT code, 10 runs (363 atoms): 360 to 1,024 s each on 16 vCPUs (AMD EPYC, Intel Xeon)."]}